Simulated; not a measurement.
{"material": "amorphous Ge₁₄S₆₇Se₁₉", "family": "infrared chalcogenide glasses", "design": {"base": "S", "second": "Ge", "second_percent": 14, "third": "Se", "third_percent": 19, "fourth": null, "fourth_percent": 0}, "nominal_atomic_percent": {"Ge": 14.0, "S": 67.0, "Se": 19.0}, "method": "One cell of this glass, which learned potentials quenched from the melt and DFT then relaxed. One cell's values scatter about the glass's. The melts were cooled under a load, which was chosen to bring six trial glasses near their measured densities. So fast a quench leaves more disorder than a real glass has, and the composition may really crystallise or unmix. VASP then calculated the cells in r²SCAN+rVV10 at one k-point, without spin. A cell counts as relaxed if no force is over 0.15 eV/Å. A learned potential proposes how the ions follow a strain or a field, and directions in which it slides are pinned. That can leave one cell's modulus a fifth too high. The moduli are Voigt's averages, an upper bound. Neighbours are counted within 0.4 Å of the sum of their covalent radii but not across four-membered rings, and their means are over the atoms. The mean bond length averages each kind of bond's median. The formation energy is from the elements' crystals and molecules, whose runs had their own cutoff and k-meshes, with no correction. The electrons' responses are plain r²SCAN's. The spectrum is of independent electrons on a finer mesh, with the empty bands raised by HSE06's shift. Tauc's line is fitted where α is 100,000 to 400,000 per cm. The index is at 1550 nm, from that spectrum alone. The index leaves out the defects' absorption, below the Tauc gap or under 0.25 eV in r²SCAN. A nearly gapless cell's index can be a fifth from the others'.", "check_against_measurements": {"summary": "Against measurements on chalcogenide films and glasses, this method's mean error, and its root-mean-square error in a change, were: density 3% low and 4% (32 cases, and 1 with no value); Young's modulus 14% low and 20% (32 cases); index 7% high and 11% (18 cases); dielectric constant κ 4% high and 24% (8 cases, and 2 with no value); Tauc gap 22% low and 29% (27 cases). Over amorphous materials of all sorts, they were 1% high and 2% for 50 bond lengths, and 1% high and 13% for 53 coordination numbers. Between like materials the Tauc gap did no better than predicting no change. There were too few cases to judge dielectric constant κ. No formation energy or thermal conductivity was compared.", "properties": {"density": {"bar": "met", "least_change_taken_as_resolved": "10%"}, "Young's modulus": {"bar": "missed, with an error in a change of 20%, against a bar of 13% and 44% for predicting no change", "least_change_taken_as_resolved": "22%"}, "refractive index": {"bar": "missed, with an error in a change of 11%, against a bar of 3.5% and 22% for predicting no change", "least_change_taken_as_resolved": "13%"}, "mean bond length": {"bar": "missed, with an error in a change of 2.7% among films, against a bar of 2% and 22% for predicting no change", "least_change_taken_as_resolved": "4%"}, "mean coordination number": {"bar": "missed, with an error in a change of 13% (15% among films), against a bar of 10% and 69% for predicting no change", "least_change_taken_as_resolved": "17%"}}, "failed": {"Tauc gap, between like materials": "an error in a change of 29%, against a bar of 9% and 24% for predicting no change"}}, "atoms_in_the_cell": {"Ge": 14, "S": 67, "Se": 19}, "density_g_per_cm3": 2.673, "youngs_modulus_gpa": 11.44, "mean_coordination": 2.28, "mean_bond_length_angstrom": 2.2, "formation_energy_ev_per_atom": -0.054, "static_dielectric_constant": 5.507, "refractive_index": 2.139, "bulk_modulus_gpa": 8.462, "shear_modulus_gpa": 4.488, "electronic_dielectric_constant": 4.637, "hse06_gap_between_levels_at_gamma_ev": 2.464, "failures": [], "structure_from_the_learned_potential": {"cubic_cell_side_angstrom": 14.07, "positions_angstrom": {"Ge": [[8.341, 11.85, 11.33], [1.302, 6.248, 8.379], [5.788, 2.488, 7.841], [2.151, 7.89, 0.435], [7.41, 7.168, 10.73], [11.508, 3.05, 2.038], [8.586, 9.503, 3.923], [4.862, 5.733, 8.936], [10.791, 2.899, 12.857], [9.949, 9.859, 6.452], [9.726, 9.056, 12.681], [3.978, 9.198, 2.985], [12.788, 8.667, 7.32], [8.132, 0.35, 9.181]], "S": [[2.864, 10.874, 5.449], [12.406, 1.299, 10.29], [1.861, 8.892, 2.403], [9.035, 13.545, 4.402], [13.415, 6.786, 1.963], [3.205, 7.239, 8.96], [8.624, 2.998, 12.274], [2.432, 5.504, 12.11], [7.978, 5.88, 4.044], [1.492, 7.531, 5.531], [13.728, 12.934, 2.815], [11.272, 4.454, 0.301], [0.794, 4.39, 9.513], [0.209, 6.788, 0.136], [7.6, 12.57, 8.047], [8.987, 3.354, 8.208], [0.386, 1.175, 10.514], [13.706, 11.517, 13.683], [11.76, 3.161, 10.818], [10.219, 5.917, 11.783], [10.653, 10.29, 4.382], [0.558, 5.281, 11.344], [11.35, 7.535, 12.351], [13.995, 7.91, 9.007], [5.113, 0.919, 6.404], [4.868, 8.161, 4.786], [11.564, 0.918, 13.682], [12.592, 3.447, 7.092], [6.147, 5.495, 3.217], [6.028, 2.978, 0.401], [0.089, 2.143, 6.961], [7.656, 8.171, 12.707], [10.691, 7.972, 7.338], [1.833, 1.448, 3.661], [4.029, 3.823, 8.15], [0.142, 5.01, 2.729], [12.865, 1.521, 1.068], [6.608, 8.376, 9.004], [13.844, 11.626, 4.384], [8.521, 13.144, 0.332], [6.539, 6.714, 7.774], [12.701, 10.907, 7.727], [12.634, 4.152, 3.679], [4.269, 13.736, 13.911], [1.983, 8.993, 12.52], [9.224, 13.856, 11.024], [8.684, 1.467, 4.187], [12.124, 0.878, 5.079], [11.185, 2.596, 5.699], [2.388, 1.428, 1.734], [3.892, 9.058, 11.841], [4.701, 6.148, 4.542], [6.341, 1.542, 9.77], [7.461, 3.658, 6.872], [1.279, 5.623, 6.245], [7.424, 10.971, 2.684], [7.473, 11.738, 13.404], [7.82, 9.468, 6.033], [9.386, 6.362, 9.988], [9.967, 10.385, 10.933], [0.908, 0.368, 12.29], [1.375, 12.238, 5.557], [9.586, 1.421, 7.891], [4.116, 6.819, 0.607], [4.093, 11.296, 3.804], [4.308, 0.471, 1.674], [10.694, 11.441, 7.852]], "Se": [[4.504, 11.147, 12.023], [6.529, 11.667, 9.779], [7.019, 12.551, 4.15], [1.024, 12.27, 1.225], [5.276, 8.67, 1.048], [7.587, 4.318, 13.736], [4.204, 11.509, 0.298], [0.821, 12.206, 11.985], [13.029, 0.238, 6.985], [2.939, 3.154, 4.589], [13.526, 8.194, 5.1], [5.808, 5.464, 11.088], [10.273, 9.977, 0.754], [10.606, 12.24, 0.319], [8.894, 7.434, 2.769], [4.435, 2.699, 12.928], [5.093, 2.267, 4.651], [2.578, 3.924, 13.688], [9.195, 2.321, 2.218]]}}, "structure_relaxed_by_dft": {"cubic_cell_side_angstrom": 14.258, "positions_angstrom": {"Ge": [[8.377, 12.054, 11.528], [1.319, 6.314, 8.501], [6.005, 2.668, 7.964], [2.2, 7.916, 0.447], [7.52, 7.273, 10.79], [11.578, 3.038, 2.067], [8.668, 9.636, 3.906], [4.877, 5.886, 9.055], [10.896, 2.982, 13.045], [10.05, 9.882, 6.461], [9.768, 9.196, 12.85], [4.005, 9.278, 2.983], [12.943, 8.703, 7.359], [8.176, 0.306, 9.288]], "S": [[2.807, 10.957, 5.427], [12.549, 1.437, 10.499], [1.91, 8.734, 2.513], [9.225, 13.714, 4.415], [13.621, 6.77, 1.936], [3.156, 7.324, 9.259], [8.752, 3.14, 12.348], [2.528, 5.581, 12.235], [8.084, 5.995, 3.859], [1.631, 7.755, 5.753], [14.016, 13.204, 2.906], [11.307, 4.502, 0.361], [0.875, 4.419, 9.619], [0.251, 6.779, 0.126], [7.604, 12.662, 8.252], [9.235, 3.239, 8.447], [0.334, 1.345, 10.652], [13.91, 11.975, 13.883], [11.908, 3.307, 11.03], [10.245, 6.045, 11.957], [10.731, 10.418, 4.4], [0.663, 5.296, 11.464], [11.385, 7.664, 12.479], [14.071, 7.891, 9.098], [5.422, 1.099, 6.469], [4.966, 8.283, 4.768], [11.555, 0.967, 13.873], [12.922, 3.406, 7.207], [6.219, 5.666, 3.093], [6.124, 2.905, 0.307], [0.213, 2.166, 7.043], [7.715, 8.272, 12.799], [10.864, 7.952, 7.234], [1.981, 1.436, 3.817], [4.177, 3.953, 8.175], [0.073, 4.953, 2.711], [12.901, 1.514, 1.057], [6.658, 8.538, 9.122], [13.937, 11.946, 4.494], [8.662, 13.253, 0.36], [6.429, 6.959, 7.815], [12.768, 10.978, 7.6], [12.757, 4.14, 3.683], [4.188, 13.892, 14.147], [1.958, 9.17, 12.805], [9.257, 14.057, 11.177], [8.883, 1.452, 4.305], [12.393, 0.791, 5.32], [11.469, 2.492, 5.867], [2.355, 1.393, 1.844], [3.832, 9.246, 12.042], [4.829, 6.263, 4.497], [6.452, 1.618, 9.877], [7.765, 3.827, 7.145], [1.478, 5.794, 6.339], [7.487, 11.158, 2.744], [7.533, 11.921, 13.613], [7.917, 9.444, 6.012], [9.49, 6.409, 10.094], [10.053, 10.609, 11.172], [0.985, 0.676, 12.47], [1.382, 12.379, 5.615], [9.667, 1.29, 7.952], [4.233, 6.95, 0.523], [4.029, 11.4, 3.774], [4.297, 0.522, 1.67], [10.773, 11.416, 7.927]], "Se": [[4.545, 11.309, 12.345], [6.542, 11.81, 10.023], [7.216, 12.705, 4.273], [0.959, 12.045, 1.429], [5.288, 8.868, 1.003], [7.649, 4.324, 13.859], [4.25, 11.636, 0.428], [0.992, 12.708, 12.33], [13.38, 0.2, 7.228], [3.105, 3.181, 4.639], [13.848, 8.329, 5.195], [5.911, 5.562, 11.169], [10.37, 10.042, 0.771], [10.716, 12.304, 0.375], [8.92, 7.621, 2.622], [4.53, 2.667, 13.042], [5.312, 2.405, 4.688], [2.733, 3.981, 13.791], [9.257, 2.379, 2.323]]}}, "run_times": ["melt and quench on a learned NEP in LAMMPS, and an anneal on PET-MAD-S 1.6, 6 runs (100 atoms): 1,185 to 1,238 s each on 4 vCPUs (AMD EPYC).", "r²SCAN+rVV10 relaxation in VASP, 6 runs (100 atoms): 429 to 1,302 s each on 16 vCPUs (AMD EPYC).", "r²SCAN response to a field in VASP, 4 runs (100 atoms): 1,560 to 3,144 s each on 16 vCPUs (AMD EPYC).", "r²SCAN+rVV10 force constants in VASP, 4 runs (100 atoms): 415 to 992 s each on 16 vCPUs (AMD EPYC).", "r²SCAN+rVV10 elastic constants in VASP, 6 runs (100 atoms): 758 to 1,869 s each on 16 vCPUs (AMD EPYC, Intel Xeon).", "HSE06 levels in VASP, 4 runs (100 atoms): 142 to 182 s each on 16 vCPUs (AMD EPYC, Intel Xeon).", "r²SCAN optical spectrum in VASP, 4 runs (100 atoms): 429 to 731 s each on 16 vCPUs (AMD EPYC)."]}